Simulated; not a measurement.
{"formula": "NbSe2", "space_group": "P6_3/mmc", "property": "vacancy", "of": {"defect": "Se vacancy", "charge": 0}, "method": {"name": "r²SCAN+rVV10 supercell, relaxed in a fixed cell", "program": "dft", "known_error": "In 25 pure metals the vacancy's energy was 0.3 eV from the measured one on average and up to 1.1 eV off; no alloy or metallic compound was checked, and of magnetic compounds only two oxides, whose O vacancies were 0.3 and 0.9 eV too high."}, "notes": ["The remaining notes are on the crystal's structure and ground state.", "r²SCAN+rVV10 can give a metal moments that are too large, or that the real one lacks, and can choose the wrong order."], "caution": "The crystal's structure or ground state is in some doubt; see the notes after the results.", "structure": {"cell": {"a": 3.472, "c": 12.994}, "sites": [["Nb", "2c", "1/3", "2/3", 0.25], ["Se", "4f", "1/3", "2/3", 0.6216]], "relaxed_in": "r²SCAN+rVV10", "starting_structure": "a calculated one from the Materials Project"}, "values": {"formation_energy_with_its_atom_put_in_its_element_eV": null, "element_as": null, "change_of_net_moment_muB": null}, "ground_state": {"method": "r²SCAN+rVV10", "program": "dft", "energy_above_hull_meV_per_atom": 0, "magnetic_order": "ferromagnetic", "kind_of_order_is_decided_in_this_method": false}, "notes_on_the_results": {"notes": ["Its energy isn't settled. It changes the moments of atoms over 5.1 Å away by up to 0.4 μB, so the supercell has left the crystal's magnetic state. In a supercell of 54 atoms that repeats every 10.4 Å, the calculation gave 2.64 eV for the vacancy, against trigonal Se (space group P3_121). The cell's net moment changed by −6.71 μB. A lone vacancy's energy in this crystal may be very different, so nothing here counts as a value. A learned potential (PET-OMat) gave DFT its first guess.", "The remaining notes are on the crystal's structure and ground state.", "The magnetic order is undecided, since the lowest states are too close to rank with confidence."]}, "run_times": {"this_property": ["The learned potential PET-OMat, relaxations of a supercell with a vacancy (53 atoms, 1 defect position): 44 s on 16 vCPUs (AMD EPYC).", "r²SCAN+rVV10 relaxation in a fixed cell, 3 runs (3×3×3 k-mesh, spin-polarised): from 2.3 min (54 atoms, 4 steps) to 8.6 min (53 atoms, 14 steps) on 16 vCPUs (AMD EPYC), summing to 16 min.", "r²SCAN+rVV10 single point, 3 runs (spin-polarised): from 13 s (6 atoms, 1,620 k-points) to 5.0 min (53 atoms, 180 k-points) on 16 vCPUs (AMD EPYC), summing to 7.2 min.", "r²SCAN+rVV10 single point (6 atoms, 243 k-points, spin-polarised): 10 s on 4 vCPUs (AMD EPYC).", "Together these used 6.3 vCPU-hours.", "Its runs, timed or not, include those on the perfect crystal, but not any shared ones behind its element's energy."]}}